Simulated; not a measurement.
{"formula": "PaPuO6", "space_group": "I4/m", "property": "magnetic ground state among collinear orders", "method": {"name": "r²SCAN", "program": "dft", "known_error": "On compounds of Ce, Yb and the actinides in our tests, it told rightly whether a magnet has a net moment or is an antiferromagnet in 29 of 41, and gave moments to 30 of 43 that have no magnetic order."}, "notes": ["The moments are spins alone, and a site's is that within a sphere whose radius is about 0.4 of its atom's shortest bond.", "A label such as O2 counts that element's sites, in the structure's order.", "The values with spin–orbit coupling rest on a further run, with no atom moved and the spins started along c. All the others leave it out. A small change in an actinide's spin doesn't show that the coupling matters little.", "Few compounds of Pa have been made, so a missing competing phase is likelier than usual.", "A partly filled 5f shell has several states in r²SCAN, and a calculation can end in one that is up to 0.1 eV per atom above the lowest, with another gap and another ranking of the magnetic orders.", "The moments on plutonium are the spins alone, without the orbital moment, which opposes the spin and is usually as large or larger. The real moments on plutonium, and their order, may be quite different, or they may vanish.", "r²SCAN puts the filled 5f levels of plutonium too high and the empty ones too low, so the real gap may be much wider than r²SCAN's, as it was by 1.5 to 2 eV in our tests of three dioxides.", "With spin–orbit coupling a gap in r²SCAN is usually too narrow, so it needn't be nearer the real one than the gap without."], "caution": "Some of these results are doubtful; see the notes after them.", "values": {"magnetic_order": "antiferromagnetic", "kind_of_order_is_decided_in_this_method": true, "net_moment_μB_per_formula_unit": 0.0, "site_moments_μB": {"Pu": [1.06, -1.06], "O2": [0.05, -0.05]}, "with_spin_orbit": {"sizes_of_spin_moments_μB": {"Pu": 0.96}}, "without_it_on_the_same_k_points": {"sizes_of_spin_moments_μB": {"Pu": 1.06}}, "list_of_orders": [{"order": "the ground state's order (spins opposed in half of the Pu–Pu pairs at 5.87 Å and half at 5.89 Å)", "energy_meV_per_magnetic_atom": -1.2}, {"order": "spins opposed in none of the Pu–Pu pairs at 5.87 Å and all at 5.89 Å", "energy_meV_per_magnetic_atom": -0.3}, {"order": "spins opposed in all of the Pu–Pu pairs at 5.87 Å and half at 5.89 Å", "energy_meV_per_magnetic_atom": -0.3}, {"order": "parallel spins", "energy_meV_per_magnetic_atom": 0}]}, "structure": {"cell": {"a": 5.867, "c": 8.359}, "sites": [["Pa", "2a", 0, 0, 0], ["Pu", "2b", 0, 0, 0.5], ["O", "4e", 0, 0, 0.2345], ["O", "8h", 0.2363, 0.3129, 0]], "relaxed_in": "r²SCAN", "starting_structure": "a calculated one from the Alexandria database"}, "ground_state": {"method": "r²SCAN", "program": "dft", "energy_above_hull_meV_per_atom": 129}, "notes_on_the_results": {"notes": ["By their coarse meshes of k-points, the list's energies can be several meV off.", "Spins are opposed in half of the Pu–Pu pairs at 5.87 Å and in half at 5.89 Å. The spins form alternating (101) layers, 4.8 Å apart.", "This is the lowest state found from five collinear starts. The list's distances and energies, per Pu, are from rougher runs with fewer k-points, on the structure relaxed from parallel spins. With the full k-points, and relaxed only where that promised a gain, this state lies 1.2 meV per Pu below parallel spins. Relaxing this order promised next to no gain, so its structure is the one to which the parallel start relaxed. The list leaves out the state without moments, which lies at +693."]}}